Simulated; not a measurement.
{"formula": "RbAc2US6", "space_group": "R3", "property": "relaxed structure and formation energy", "method": {"name": "r²SCAN+rVV10", "program": "dft", "known_error": "On compounds of Pa to Cm in our tests, with or without rVV10, it missed over 50 measured formation enthalpies by 0.07 to 0.08 eV per atom and 147 volumes by 2.2% on average."}, "notes": ["A learned potential took the relaxation's first steps, and DFT finished it. No distortion of lower symmetry was looked for, except any that an order of spins or orbitals brings, so the crystal may be unstable against one.", "The values with spin–orbit coupling rest on a further run, with no atom moved and the spins started along c. All the others leave it out. With Pa to Cm we haven't tested the coupling's effect on the formation energy against measurement, and it can differ much between functionals and between programs.", "The hull is built from a list of measured and predicted phases of these elements, in the same method. Most of those were relaxed by a learned potential and then loosely by DFT, which in a few left the potential's cell as it was.", "In our tests the cohesive energies of Th to Cm missed by up to 1 eV per atom.", "A label such as Ac1 counts that element's sites, in the structure's order.", "The formation energy is relative to bcc Rb, fcc Ac, α-U and orthorhombic S₈.", "Our list of phases has no other structure of this formula, so none was compared.", "A partly filled 5f shell has several states in r²SCAN, and a calculation can end in one that is up to 0.1 eV per atom above the lowest, with another gap and another ranking of the magnetic orders.", "The moments on uranium are the spins alone, without the orbital moment, which opposes the spin and is usually as large or larger. The real moments on uranium, and their order, may be quite different, or they may vanish.", "Actinium and uranium have no stable isotopes, so this crystal is radioactive.", "With spin–orbit coupling a gap in r²SCAN+rVV10 is usually too narrow, so it needn't be nearer the real one than the gap without.", "r²SCAN+rVV10 can choose the wrong magnetic order, or give one to a crystal that really has none."], "caution": "Some of these results are doubtful; see the notes after them.", "values": {"formation_energy_eV_per_atom": -2.007, "energy_above_hull_meV_per_atom": 115, "cohesive_energy_eV_per_atom": 5.3, "band_gap_eV": 1.4, "gap_is_direct": true, "least_direct_gap_eV": 1.4, "density_g_per_cm3": 5.15, "volume_Å3_per_atom": 31.25, "magnetic_order": "ferromagnetic", "kind_of_order_is_decided_in_this_method": false, "net_moment_μB_per_formula_unit": 1.0, "formation_energy_with_spin_orbit_eV_per_atom": -2.014, "band_gap_with_spin_orbit_eV": 1.18, "dimensions_of_bonding": 3, "is_polar": true, "nearest_neighbours_Å": {"U–S": 2.62, "Ac–S": 2.92, "Rb–S": 3.14}, "neighbours": {"Rb": "6 S (3 at 3.14 and 3 at 3.47 Å) [RbS₆ octahedron, uneven bonds, angles 76 to 111°]", "Ac1": "6 S (3 at 2.92 and 3 at 3.02 Å) [AcS₆ octahedron, angles 73 to 100°]", "Ac2": "6 S (3 at 2.97 and 3 at 3.02 Å) [AcS₆ octahedron, angles 70 to 107°]", "U": "6 S (3 at 2.62 and 3 at 2.65 Å) [US₆ octahedron, angles 83 to 98°]", "S1": "1 U at 2.65 Å, 2 Ac at 2.97 and 3.02 Å and 1 Rb at 3.47 Å", "S2": "1 U at 2.62 Å, 2 Ac at 2.92 and 3.02 Å and 1 Rb at 3.14 Å"}, "shortest_distances_of_other_pairs_Å": {"Ac–U": 3.96}, "lowest_mixture_of_other_formulas": [{"formula": "Ac2US5", "space_group": "Pnma", "share_of_atoms": 0.533, "formation_energy_eV_per_atom": -2.349, "structure_is_by_analogy": true}, {"formula": "Rb3US4", "space_group": "P2/c", "share_of_atoms": 0.267, "formation_energy_eV_per_atom": -1.603, "structure_is_from": "Alexandria"}, {"formula": "AcS2", "space_group": "Pnma", "share_of_atoms": 0.2, "formation_energy_eV_per_atom": -2.207, "structure_is_by_analogy": true}], "energy_above_that_mixture_meV_per_atom": 115}, "structure": {"cell": {"a": 7.475, "c": 19.377}, "sites": [["Rb", "3a", 0, 0, 0], ["Ac", "3a", 0, 0, 0.2148], ["Ac", "3a", 0, 0, 0.7345], ["U", "3a", 0, 0, 0.5301], ["S", "9b", 0.0434, 0.3507, 0.1258], ["S", "9b", 0.0893, 0.7075, 0.2843]], "relaxed_in": "r²SCAN+rVV10", "before_relaxation": {"source": "a calculated one from the Alexandria database", "space_group": "R3", "cell": {"a": 7.498, "c": 19.818}, "sites": [["Rb", "3a", 0, 0, 0], ["Ac", "3a", 0, 0, 0.215], ["Ac", "3a", 0, 0, 0.7348], ["U", "3a", 0, 0, 0.5343], ["S", "9b", 0.0374, 0.3535, 0.1315], ["S", "9b", 0.0959, 0.7169, 0.287]]}}, "notes_on_the_results": {"notes": ["Another state ties with parallel spins, which are shown by convention.", "Through its 6 S, Ac1 shares edges with 3 U, and corners with 6 Ac (Ac–S–Ac 119 to 143°). Through its 6 S, Ac2 shares a face with 1 U, and corners with 6 Ac (Ac–S–Ac 119 to 143°) and 3 U. Through its 6 S, U shares a face with 1 Ac, edges with 3 Ac, and corners with 3 Ac. That count leaves out Rb.", "The magnetic order is undecided, since the lowest states are too close to rank with confidence. The spins lie 7.5 Å or more apart and hardly couple, so they would be paramagnetic at all but the lowest temperatures.", "The band gap is direct, at the zone-boundary point k = (0, 0, 1.5). Both edges of the gap belong to the majority spin. r²SCAN puts the filled 5f levels of uranium too high and the empty ones too low, so the real gap may be much wider than r²SCAN's. Here k is in the reciprocal axes of the conventional cell."]}, "run_times": {"relaxation_and_ground_state": ["The learned potential PET-OMat, first guess at the structure, which DFT may not use (10 atoms): 10 s on 4 vCPUs (AMD EPYC).", "r²SCAN+rVV10 single point, 5 runs (10 atoms): from 19 s (3×3×3 k-mesh, light settings) to 1.8 min (3×3×3 k-mesh, spin-polarised) on 4 vCPUs (Intel Xeon), summing to 5.2 min.", "r²SCAN+rVV10 single point, 6 runs (spin-polarised): from 22 s (20 atoms, 25 k-points, light settings) to 2.4 min (20 atoms, 64 k-points) on 16 vCPUs (Intel Xeon), summing to 6.4 min.", "r²SCAN+rVV10 relaxation (10 atoms, 3×3×3 k-mesh, spin-polarised, 9 steps): 3.0 min on 16 vCPUs (Intel Xeon).", "r²SCAN+rVV10 single point with band energies, 2 runs (10 atoms, 128 k-points, spin-polarised): 1.8 min (bands at 33 k-points) and 1.9 min (bands at 41 k-points) on 16 vCPUs (Intel Xeon).", "r²SCAN+rVV10 single point with band energies (10 atoms, 25 k-points, bands at 14 k-points, spin-polarised): 2.5 min on 4 vCPUs (Intel Xeon).", "r²SCAN+rVV10+SOC single point with band energies, 2 runs (10 atoms, 25 k-points): 2.3 min (bands at 14 k-points) and 7.8 min (with a search for the band edges over many further k-points) on 16 vCPUs (Intel Xeon).", "Together these used 6.7 vCPU-hours."]}}